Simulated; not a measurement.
{"formula": "NbN", "space_group": "Fm-3m", "property": "the elastic constants, and the bulk, shear and Young's moduli", "method": {"name": "small strains, starting from the crystal as relaxed in rev-vdW-DF2", "program": "VASP 6.6.1", "run_in": "rev-vdW-DF2", "as_run": ["VASP strained the relaxed crystal, in rev-vdW-DF2."], "in_general": "The cell is strained slightly along each independent direction, its atoms are relaxed, and the elastic constants are read from the stresses, in the ground state's own method and magnetic order. The moduli are Hill's means for a dense polycrystal at 0 K. They say how a perfect crystal gives at first, and nothing of when it yields or breaks. Our DFT code, VASP or ABINIT gives the forces and stresses, and our own scripts fit the constants to them. Outside our DFT code they also relax the atoms, and they correct VASP's stress for its cutoff."}, "notes": ["VASP strained the relaxed crystal, in rev-vdW-DF2."], "caution": "Some of these results are doubtful; see the notes after them.", "structure": {"cell": {"a": 4.406}, "sites": [["Nb", "4a", 0, 0, 0], ["N", "4b", 0.5, 0.5, 0.5]], "relaxed_in": "rev-vdW-DF2", "starting_structure": "a measured one from the Crystallography Open Database"}, "values": {"bulk_modulus_in_GPa": 320, "shear_modulus_in_GPa": 133, "Young's_modulus_in_GPa": 350}, "notes_on_the_results": {"notes": ["Elastic constants in GPa (atoms relaxed under strains of about 2%): C₁₁ = 707, C₁₂ = 127, C₄₄ = 73.9.", "A polycrystal, by Hill's mean: bulk modulus 320 GPa, shear modulus 133 GPa, Young's modulus 350 GPa, Poisson's ratio 0.32. The crystal is so anisotropic that the mean is only a rough guide, since Reuss's and Voigt's bounds put the shear modulus between 105 and 160 GPa."]}, "run_times": {"this_calculation": ["The learned potential PET-OMat, finite-difference Hessian to precondition DFT's relaxation, 2 runs (2 atoms): 1 s each on 4 vCPUs (AMD EPYC).", "VASP, rev-vdW-DF2 relaxation in a fixed cell for the elastic constants, 2 runs (2 atoms, 26×26×26 k-mesh, 1 step): 1.9 to 2.5 min each on 16 vCPUs (AMD EPYC).", "Together these used 69 vCPU-minutes."]}}